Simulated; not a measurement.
{"formula": "Li8TaNb7O24", "space_group": "R3", "property": "piezoelectric response", "method": {"name": "r²SCAN, from the Berry phases and stresses of strained cells, the Born charges and the vibrations at Γ, at 0 K", "program": "dft", "known_error": "In our tests of r²SCAN on three crystals like wurtzite, d₃₃ was 2 to 20% from the measured one, and a soft crystal's coefficients, or those whose electrons' and atoms' parts largely cancel, can be much further off."}, "notes": ["But for a few atoms, the crystal's cell is nearly 4 copies of a smaller one. The smaller cell's bands and phonon branches are folded into this one's zone, so a gap may be direct, or a state or mode lie at Γ, only by that folding.", "The coefficients are the independent ones of one domain, in Voigt's notation, with x along a and y in the plane of a and b. e is for a held strain, and d for a free crystal.", "The values leave out spin–orbit coupling.", "The remaining notes are on the crystal's structure and ground state.", "In a wide-gap oxide of Ti, V, Nb, Ta, Mo or W, the gap in r²SCAN is typically 0 to 15% below the measured edge of absorption, by our tests."], "structure": {"cell": {"a": 10.274, "c": 13.874}, "sites": [["Li", "3a", 0, 0, 0], ["Li", "3a", 0, 0, 0.4978], ["Li", "9b", 0.0001, 0.4999, 0.4984], ["Li", "9b", 0.1666, 0.8326, 0.3323], ["Ta", "3a", 0, 0, 0.7836], ["Nb", "3a", 0, 0, 0.2802], ["Nb", "9b", 0.0021, 0.5017, 0.281], ["Nb", "9b", 0.1666, 0.8334, 0.1135], ["O", "9b", 0.0222, 0.1717, 0.2171], ["O", "9b", 0.022, 0.3508, 0.7168], ["O", "9b", 0.0225, 0.6721, 0.2174], ["O", "9b", 0.0237, 0.8515, 0.7173], ["O", "9b", 0.1494, 0.4777, 0.217], ["O", "9b", 0.1497, 0.6719, 0.7173], ["O", "9b", 0.1616, 0.0185, 0.8834], ["O", "9b", 0.1615, 0.1445, 0.3839]], "relaxed_in": "r²SCAN", "starting_structure": "an ordered model of a disordered alloy, made by putting other elements into a structure from the Materials Project or the Crystallography Open Database and relaxing it with the learned potential PET-OMat"}, "values": {"largest_longitudinal_e_C_per_m2": 4.7, "largest_longitudinal_d_pC_per_N": 37.8, "largest_shear_d_pC_per_N": 75.4, "size_of_hydrostatic_d_pC_per_N": 6.3, "largest_longitudinal_g_mV_m_per_N": 69.8, "largest_thickness_coupling_k2_percent": 26.5, "largest_shear_thickness_coupling_k2_percent": 48.3, "largest_clamped_film_e31f_C_per_m2": 4.31, "largest_harvesting_figure_GPa": 44.5, "e_C_per_m2": {"e11": 0.01, "e14": 0.01, "e15": -3.66, "e22": 2.45, "e31": -0.38, "e33": -1.74}, "d_pC_per_N": {"d11": 0.2, "d14": 0.1, "d15": -63.6, "d22": 20.3, "d31": 0.5, "d33": -7.3}, "elastic_constants_GPa": {"C11": 211, "C12": 61.5, "C13": 71.2, "C33": 247, "C44": 63.5, "C14": -9.2, "C15": 0.2}}, "ground_state": {"method": "r²SCAN", "program": "dft", "energy_above_hull_meV_per_atom": 0, "magnetic_order": "none"}, "notes_on_the_results": {"notes": ["The longitudinal e is largest in size along (x, y, z) = (0.00, −0.86, 0.50), at −4.70 C/m². Of that, +0.14 comes from the electrons with the atoms held, and −4.84 from the atoms' shifts.", "A plate's most nearly longitudinal thickness vibration has a coupling k² of up to 26.5%, with the plate's normal along (x, y, z) = (0.00, −0.86, 0.50). Along it, the static permittivity with the cell held is 36.2, and the stiffness against stretching is 196 GPa. A shear thickness vibration's k² is up to 48.3%, with the normal along a. Its motion is along (x, y, z) = (0.00, 0.60, 0.80), with an e of 4.40 C/m² in size and a stiffness at zero field of 58.7 GPa. The static permittivity along that normal is 39.8.", "In a film that its substrate holds in the plane, the transverse coefficient e₃₁,f, which is the charge on its faces for a stretch in the plane, is up to 4.31 C/m² in size, with the film's normal along (x, y, z) = (−0.52, 0.69, 0.50). With that normal, e₃₁,f is +4.31 C/m² for a stretch along (x, y, z) = (−0.05, −0.61, 0.79), against +1.67 for one across that. Of the +4.31, −0.22 comes from the electrons with the atoms held, and +4.53 from the atoms' shifts. The harvesting figure e₃₁,f²/ε is up to 44.5 GPa, with the normal along (x, y, z) = (0.00, 0.73, 0.68), where e₃₁,f is 3.94 C/m² in size and the film's relative permittivity is 39.5.", "In size, the largest longitudinal d is 37.8 pC/N, along (x, y, z) = (0.00, −0.88, 0.47). The largest voltage coefficient g of a plate with electrodes on its faces, which is d over the free crystal's permittivity, both along its normal, is 69.8 mV m/N, along (x, y, z) = (0.00, −0.75, 0.67). The largest shear coefficient of any cut is 75.4 pC/N in size, with the field along a, and the shear in a plane that contains the field. The hydrostatic coefficient, which is the polarisation that an equal pressure on all sides gives, is 6.3 pC/N in size. For a field along the polar axis, in whichever sense gives the larger result, the least of the three principal strain coefficients is −0.5 pC/N. That is no further from zero than its error of 0.8 pC/N, so its sign isn't settled."]}, "run_times": {"this_property": ["r²SCAN DFPT Γ-point phonons, permittivity and Born charges with their ground state (40 atoms, 3×3×3 k-mesh, 3×3×3 k-mesh for the density and further k-points of its own for the field's response): 2.0 min on 16 vCPUs (AMD EPYC).", "r²SCAN single point with Berry-phase polarisation, 5 runs (40 atoms, 4×4×4 k-mesh): 46 s to 2.0 min each on 16 vCPUs (AMD EPYC), summing to 7.4 min.", "Together these used 2.5 vCPU-hours."]}}